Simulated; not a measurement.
{"formula": "Ce2VWN6", "space_group": "P2_1/c", "property": "optical response and colour of a metal", "method": {"name": "r²SCAN", "program": "dft", "known_error": "In our tests on 21 metals, its reflectance near 633 nm missed the measured one by 4 percentage points in the median, but by 19 to 28 in copper, TiN and AuAl₂, and in an earlier test by 38 in VN."}, "notes": ["The spectrum is that of independent particles, without local fields or spin–orbit coupling. The free electrons' damping isn't calculated, but taken as 0.1 eV. The transitions between bands are smeared by 0.1 eV, and their lifetimes, which would smooth peaks and dips, are left out.", "A reflectance is a flat surface's at normal incidence, and the colour is that of its mirror reflection in daylight. They and ε are means over polarisations. The film is free-standing and has that mean ε, and the sunlight is AM1.5G. The sphere is far smaller than the wavelength, and a value for a range is a mean over photon energy.", "Correlation, which makes the electrons of a narrow f band heavier, is left out, so the real plasma energies are probably lower. r²SCAN misplaces the f levels of Ce, so the transitions from or to them are unreliable.", "The lowest plasmon is taken as the first energy at which ε₁ rises through zero with an ε₂ under 2, or under 5 if that zero is sharp. The strongest peak of energy loss can lie far higher. Over 8 eV ε₁ often grazes zero, so the plasmon can be many eV wide, and another zero could have counted. Its energy hasn't been tested against measurement.", "The remaining notes are on the crystal's structure and ground state.", "r²SCAN leaves the 4f electron of trivalent Ce at the Fermi level, which can make an insulator a metal. A partly filled 4f shell has several states in r²SCAN, and a calculation can end in one that is up to 0.1 eV per atom above the lowest."], "values": {"unscreened_plasma_energy_of_free_electrons_eV": 2.8, "least_unscreened_plasma_energy_over_polarisations_eV": 2.69, "polarisation_of_plasmon_and_onset": "none, as they are those of the mean ε", "lowest_plasmon_eV": 14.05, "interband_onset_eV": null, "reflectance_percent": {"450 nm": 43, "550 nm": 47, "633 nm": 47, "650 nm": 47}, "permittivity_at_633_nm": {"ε1": 8.3, "ε2": 18}, "interband_ε2": {"0.5 eV": 17, "0.75 eV": 14, "1 eV": 12, "1.25 eV": 12, "1.5 eV": 16, "2 eV": 17, "3 eV": 11, "5 eV": 7.5}, "colour_CIELAB": {"L*": 74, "a*": -1, "b*": 4, "C*": 4}, "sunlight_absorbed_by_an_opaque_piece_percent": 55, "daylight_through_a_10_nm_film_percent": 26, "width_of_hyperbolic_range_eV": 0.0, "absorption_of_a_small_sphere_in_water_um2_per_um3": {"400 to 700 nm": 14, "700 to 1350 nm": 4.4}, "mean_interband_ε2_from_800_to_2500_nm": 14}, "structure": {"cell": {"a": 5.451, "b": 5.52, "c": 9.468, "beta": 125.14}, "sites": [["Ce", "4e", 0.2526, 0.0445, 0.7494], ["V", "2a", 0, 0, 0], ["W", "2d", 0.5, 0, 0.5], ["N", "4e", 0.1727, 0.0166, 0.2473], ["N", "4e", 0.2375, 0.7029, 0.0385], ["N", "4e", 0.3354, 0.199, 0.0391]], "relaxed_in": "r²SCAN", "starting_structure": "a calculated one from the Alexandria database"}, "ground_state": {"method": "r²SCAN", "program": "dft", "energy_above_hull_meV_per_atom": 26, "magnetic_order": "none"}, "notes_on_the_results": {"notes": ["The free electrons' plasma energy is 2.80 eV (2.9 perpendicular to the ab plane, 2.8 along b and 2.7 along a). The mean ε₁ first rises through zero at 0.64 eV, but with an ε₂ of 18 that is too damped to count as a plasmon. The lowest zero that is sharp, or has little loss, is the plasmon at 14.05 eV.", "Up to 8 eV, the mean ε₂ of the transitions between bands has a local peak of 18 at 1.8 eV. It is already over 1 at 0.3 eV, the lowest energy that is looked at, so no onset is given. A clear window, in which it stays under 1 just above the plasmon, is looked for only where the plasmon lies under 5 eV.", "At 633 nm, depending on the polarisation, the reflectance runs from 45 to 48%, a contrast of 3 points.", "The absorption of a small sphere of it in water has no strong, clear peak between 0.5 and 5 eV, but rises to 47 μm² per μm³ by 5 eV. The sphere's plasmon needs ε₁ near −3.5 and a small ε₂.", "From 0.60 eV to 0.73 eV, ε₁ is negative for one polarisation and positive for another. But to count as hyperbolic it has to be larger in size than ε₂ in both, and no such range is 0.05 eV wide. Within that stretch it comes nearest at 0.66 eV, where ε is −3.2 + 17i along b and 3.1 + 17i at 8° from a."]}, "run_times": {"this_property": ["r²SCAN single point with independent-particle optics (20 atoms, 240 k-points, 60-point k-mesh for the optics, 228 bands, k·p interpolation between the k-points): 90 s on 16 vCPUs (Intel Xeon)."]}}